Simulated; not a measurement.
{"formula": "TlHBr2", "space_group": "I4/mcm", "property": "spin–orbit splittings at the band edges", "method": {"name": "r²SCAN with spin–orbit coupling", "program": "dft", "known_error": "In our tests on 11 semiconductors with no atom heavier than tellurium, r²SCAN's split-off energies were typically 5% under the measured ones (in Carrier and Wei, arXiv:cond-mat/0403409), while its gaps are usually too narrow, and its spin splittings have had only one test against measurement (Sakano et al., arXiv:1205.3005)."}, "notes": ["The bands, and so the gap, were made self-consistent with spin–orbit coupling, with no atom moved.", "The crystal has an inversion, which with time reversal keeps every level twofold, so no band's spins are split.", "Coordinates of k are in the reciprocal axes of the conventional cell.", "The remaining notes are on the crystal's structure and ground state.", "Without spin–orbit coupling, the gap in r²SCAN+rVV10 of a halide of Tl or Pb is typically about 10% too narrow.", "With spin–orbit coupling a gap in r²SCAN+rVV10 is usually too narrow, so it needn't be nearer the real one than the gap without."], "values": {"r²SCAN_gap_without_the_coupling_eV": 2.46, "r²SCAN_gap_with_the_coupling_eV": 2.19, "valence_top_at": "zone-boundary point k = (0, 0, 1)", "conduction_bottom_at": "zone-boundary point k = (0, 0, 1)", "valence_spin_splitting_meV": 0, "valence_spin_splitting_coefficient_α_eV_Å": 0, "conduction_spin_splitting_meV": 0, "conduction_spin_splitting_coefficient_α_eV_Å": 0}, "structure": {"cell": {"a": 7.434, "c": 7.763}, "sites": [["Tl", "4a", 0, 0, 0.25], ["H", "4d", 0, 0.5, 0], ["Br", "8h", 0.1617, 0.6617, 0]], "relaxed_in": "r²SCAN+rVV10", "starting_structure": "a calculated one, made by putting other elements into a structure from the Materials Project or the Crystallography Open Database and relaxing it with the learned potential PET-OMat"}, "ground_state": {"method": "r²SCAN+rVV10", "program": "dft", "energy_above_hull_meV_per_atom": 0, "magnetic_order": "none"}, "notes_on_the_results": {"notes": ["Without the coupling, neither edge is a threefold level that lies clear of the other bands, so no split-off energy is given."]}, "run_times": {"this_property": ["r²SCAN single point, 2 runs (8 atoms): 3 s (45 k-points) and 9 s (192 k-points) on 4 vCPUs (AMD EPYC).", "r²SCAN single point with band energies, 2 runs (8 atoms, 45 k-points): 4 s (bands at 3 k-points) and 7 s (bands at 36 k-points) on 4 vCPUs (Intel Xeon).", "r²SCAN+SOC single point with band energies (8 atoms, 45 k-points, with a search for the band edges over many further k-points): 10 s on 16 vCPUs (Intel Xeon).", "Together these used 4.2 vCPU-minutes."]}}